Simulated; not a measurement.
{"series": "On the fivefold site of the (01-12) face of a trifluoride of corner-sharing octahedra, a metal atom takes 3 Cl in exchange for the surface's halide", "what_changes": "the compound", "about": "These values are gathered from the members' own records, and the series may have further members that aren't given here. A pair of members is compared in the methods that have both. The methods disagree on it if two put it in opposite orders, each by more than any stated margin, and it's otherwise too close to tell if one is within that margin. Signs are counted likewise. A percentage is null where the mean size is within the margin. Agreement between methods doesn't show that they're right.", "quantities": [{"quantity": "the energy to take up the last ligand from its acid, in eV", "methods_and_checks": ["A model of a step in thermal atomic layer etching. Materials and reagents are varied systematically, so this pair needn't be a known or workable etch. Each value is the energy of its equation's right side less the left, so a large positive one is a very unfavourable step. What isn't in square brackets is a gas. Each gas is the one written molecule, though some would condense or form dimers, as those of Al and Ga do strongly. Plane-wave PAW DFT, with no zero-point terms. Learned potentials proposed the structures, r²SCAN+rVV10 converged them, and any other method is a single point on those. RPBE has no dispersion term, so can put a state that dispersion binds, as it does a large adsorbed molecule, far too high. This sort missed our check against the temperatures at which chlorosilanes and TiCl₄ begin to etch fluoride powders, which tests only an order. Over 17 cases, the energy of an atom's whole removal from one flat face in r²SCAN+rVV10 put 28 of 38 like pairs (74%) in the measured order, where the mark was 75% and chance gives 50%. Those cases rest on seven slabs, and no other ligand or sort of surface was tested. With two or more ligands on the atom, one search alone can miss a far lower form. "], "members": [{"member": "AlF₃", "note": "[Al with 2 Cl] + HCl → [Al with 3 Cl] + HF. With 3 Cl, 1 Cl lies under the surface, and no way there was calculated. So that state's energy isn't that of binding on top. By a learned potential, the surface with 3 Cl on its Al atom and 3 F fewer is metastable by about 1.4 eV.", "r²SCAN+rVV10": 1.58, "HSE06-D3(BJ)": 1.38, "rev-vdW-DF2": 1.46, "ωB97M-V": 1.49}, {"member": "CrF₃", "note": "[Cr with 2 Cl] + HCl → [Cr with 3 Cl] + HF. By a learned potential, the surface with 3 Cl on its Cr atom and 3 F fewer is metastable by about 0.8 eV. HSE06-D3(BJ) and rev-vdW-DF2 are less sure here. Its own record lists a doubt.", "r²SCAN+rVV10": 0.54, "HSE06-D3(BJ)": 1.25, "rev-vdW-DF2": 0.53, "RPBE": 1.02}, {"member": "FeF₃", "note": "[Fe with 2 Cl] + HCl → [Fe with 3 Cl] + HF. With 3 Cl, 1 Cl lies under the surface, and no way there was calculated. So that state's energy isn't that of binding on top. By a learned potential, the surface with 2 Cl on its Fe atom and 2 F fewer is metastable by about 0.7 eV. HSE06-D3(BJ) is less sure here.", "r²SCAN+rVV10": 0.39, "HSE06-D3(BJ)": 0.33, "rev-vdW-DF2": 0.23, "ωB97M-V": 0.44}, {"member": "GaF₃", "note": "[Ga with 2 Cl] + HCl → [Ga with 3 Cl] + HF. With 3 Cl, the Ga atom has moved 3.3 Å from its site, and is already partly removed. By a learned potential, the surface with 3 Cl on its Ga atom and 3 F fewer is metastable by about 1.3 eV.", "r²SCAN+rVV10": 0.74, "HSE06-D3(BJ)": 0.48, "rev-vdW-DF2": 0.43, "RPBE": -0.14, "ωB97M-V": 0.68}]}, {"quantity": "the energy for the atom to leave with its ligands, in eV", "methods_and_checks": ["A model of a step in thermal atomic layer etching. Materials and reagents are varied systematically, so this pair needn't be a known or workable etch. Each value is the energy of its equation's right side less the left, so a large positive one is a very unfavourable step. What isn't in square brackets is a gas. Each gas is the one written molecule, though some would condense or form dimers, as those of Al and Ga do strongly. Plane-wave PAW DFT, with no zero-point terms. Learned potentials proposed the structures, r²SCAN+rVV10 converged them, and any other method is a single point on those. RPBE has no dispersion term, so can put a state that dispersion binds, as it does a large adsorbed molecule, far too high. This sort missed our check against the temperatures at which chlorosilanes and TiCl₄ begin to etch fluoride powders, which tests only an order. Over 17 cases, the energy of an atom's whole removal from one flat face in r²SCAN+rVV10 put 28 of 38 like pairs (74%) in the measured order, where the mark was 75% and chance gives 50%. Those cases rest on seven slabs, and no other ligand or sort of surface was tested. With two or more ligands on the atom, one search alone can miss a far lower form. "], "members": [{"member": "AlF₃", "note": "[Al with 3 Cl] → [vacancy] + AlCl₃. With 3 Cl, 1 Cl lies under the surface, and no way there was calculated. So that state's energy isn't that of binding on top. By a learned potential, the surface with 3 Cl on its Al atom and 3 F fewer is metastable by about 1.4 eV. In r²SCAN+rVV10 the vacancy can heal by 0.7 eV.", "r²SCAN+rVV10": 3.27, "HSE06-D3(BJ)": 2.98, "rev-vdW-DF2": 2.52, "ωB97M-V": 3.2}, {"member": "CrF₃", "note": "[Cr with 3 Cl] → [vacancy] + CrCl₃. By a learned potential, the surface with 3 Cl on its Cr atom and 3 F fewer is metastable by about 0.8 eV. In r²SCAN+rVV10 the vacancy can heal by 1.5 eV. HSE06-D3(BJ) and rev-vdW-DF2 are less sure here. Its own record lists a doubt. ", "r²SCAN+rVV10": 5.38, "HSE06-D3(BJ)": 4.06, "rev-vdW-DF2": 4.06, "RPBE": 1.37}, {"member": "FeF₃", "note": "[Fe with 3 Cl] → [vacancy] + FeCl₃. With 3 Cl, 1 Cl lies under the surface, and no way there was calculated. So that state's energy isn't that of binding on top. By a learned potential, the surface with 3 Cl on its Fe atom and 3 F fewer is metastable by about 0.3 eV. In r²SCAN+rVV10 the vacancy can heal by 0.5 eV. HSE06-D3(BJ) is less sure here.", "r²SCAN+rVV10": 3.48, "HSE06-D3(BJ)": 2.69, "rev-vdW-DF2": 2.45, "ωB97M-V": 3.54}, {"member": "GaF₃", "note": "[Ga with 3 Cl] → [vacancy] + GaCl₃. With 3 Cl, the Ga atom has moved 3.3 Å from its site, and is already partly removed. By a learned potential, the surface with 3 Cl on its Ga atom and 3 F fewer is metastable by about 1.3 eV. In r²SCAN+rVV10 the vacancy can heal by 1.1 eV.", "r²SCAN+rVV10": 2.68, "HSE06-D3(BJ)": 2.34, "rev-vdW-DF2": 2.06, "RPBE": 0.7, "ωB97M-V": 2.53}]}, {"quantity": "the energy of the whole removal from this site, in eV", "methods_and_checks": ["A model of a step in thermal atomic layer etching. Materials and reagents are varied systematically, so this pair needn't be a known or workable etch. Each value is the energy of its equation's right side less the left, so a large positive one is a very unfavourable step. What isn't in square brackets is a gas. Each gas is the one written molecule, though some would condense or form dimers, as those of Al and Ga do strongly. Plane-wave PAW DFT, with no zero-point terms. Learned potentials proposed the structures, r²SCAN+rVV10 converged them, and any other method is a single point on those. RPBE has no dispersion term, so can put a state that dispersion binds, as it does a large adsorbed molecule, far too high. This sort missed our check against the temperatures at which chlorosilanes and TiCl₄ begin to etch fluoride powders, which tests only an order. Over 17 cases, the energy of an atom's whole removal from one flat face in r²SCAN+rVV10 put 28 of 38 like pairs (74%) in the measured order, where the mark was 75% and chance gives 50%. Those cases rest on seven slabs, and no other ligand or sort of surface was tested. With two or more ligands on the atom, one search alone can miss a far lower form. "], "members": [{"member": "AlF₃", "note": "[surface] + 3 HCl → [vacancy] + AlCl₃ + 3 HF. In r²SCAN+rVV10 the vacancy can heal by 0.7 eV.", "r²SCAN+rVV10": 6.37, "HSE06-D3(BJ)": 5.7, "rev-vdW-DF2": 5.48, "RPBE": 3.85, "ωB97M-V": 6.12}, {"member": "CrF₃", "note": "[surface] + 3 HCl → [vacancy] + CrCl₃ + 3 HF. In r²SCAN+rVV10 the vacancy can heal by 1.5 eV. HSE06-D3(BJ) and rev-vdW-DF2 are less sure here. Its own record lists a doubt. ", "r²SCAN+rVV10": 5.92, "HSE06-D3(BJ)": 5.42, "rev-vdW-DF2": 4.54, "RPBE": 2.9}, {"member": "FeF₃", "note": "[surface] + 3 HCl → [vacancy] + FeCl₃ + 3 HF. In r²SCAN+rVV10 the vacancy can heal by 0.5 eV. HSE06-D3(BJ) is less sure here.", "r²SCAN+rVV10": 3.91, "HSE06-D3(BJ)": 3.31, "rev-vdW-DF2": 2.83, "RPBE": 1.55, "ωB97M-V": 4.06}, {"member": "GaF₃", "note": "[surface] + 3 HCl → [vacancy] + GaCl₃ + 3 HF. In r²SCAN+rVV10 the vacancy can heal by 1.1 eV.", "r²SCAN+rVV10": 3.61, "HSE06-D3(BJ)": 2.89, "rev-vdW-DF2": 2.62, "RPBE": 1.2, "ωB97M-V": 3.36}], "agreement": {"margin": 0.03, "all methods but RPBE": {"on_each_member's_sign": {"agree": 4, "disagree": 0}, "on_each_pair's_order": {"agree": 6, "disagree": 0}}, "all methods": {"on_each_member's_sign": {"agree": 4, "disagree": 0}, "on_each_pair's_order": {"agree": 6, "disagree": 0}}, "HSE06-D3(BJ) against r²SCAN+rVV10": {"on_each_member's_sign": {"agree": 4, "disagree": 0}, "on_each_pair's_order": {"agree": 6, "disagree": 0}, "mean_difference": -0.622, "mean_absolute_difference_as_percent_of_the_mean_size": 12.6, "mean_absolute_difference_in_changes_between_members_as_percent_of_their_mean_size": 7.1}, "rev-vdW-DF2 against r²SCAN+rVV10": {"on_each_member's_sign": {"agree": 4, "disagree": 0}, "on_each_pair's_order": {"agree": 6, "disagree": 0}, "mean_difference": -1.08, "mean_absolute_difference_as_percent_of_the_mean_size": 21.9, "mean_absolute_difference_in_changes_between_members_as_percent_of_their_mean_size": 15.2}, "ωB97M-V against r²SCAN+rVV10": {"on_each_member's_sign": {"agree": 3, "disagree": 0}, "on_each_pair's_order": {"agree": 3, "disagree": 0}, "mean_difference": -0.117, "mean_absolute_difference_as_percent_of_the_mean_size": 4.7, "mean_absolute_difference_in_changes_between_members_as_percent_of_their_mean_size": 14.5}, "RPBE against r²SCAN+rVV10": {"on_each_member's_sign": {"agree": 4, "disagree": 0}, "on_each_pair's_order": {"agree": 6, "disagree": 0}, "mean_difference": -2.58, "mean_absolute_difference_as_percent_of_the_mean_size": 52.0, "mean_absolute_difference_in_changes_between_members_as_percent_of_their_mean_size": 20.3}}}, {"quantity": "the energy of the whole removal from the bulk crystal, in eV", "methods_and_checks": ["A model of a step in thermal atomic layer etching. Materials and reagents are varied systematically, so this pair needn't be a known or workable etch. Each value is the energy of its equation's right side less the left, so a large positive one is a very unfavourable step. What isn't in square brackets is a gas. Each gas is the one written molecule, though some would condense or form dimers, as those of Al and Ga do strongly. Plane-wave PAW DFT, with no zero-point terms. Learned potentials proposed the structures, r²SCAN+rVV10 converged them, and any other method is a single point on those. RPBE has no dispersion term, so can put a state that dispersion binds, as it does a large adsorbed molecule, far too high. This sort missed our check against the temperatures at which chlorosilanes and TiCl₄ begin to etch fluoride powders, which tests only an order. Over 17 cases, the energy of an atom's whole removal from one flat face in r²SCAN+rVV10 put 28 of 38 like pairs (74%) in the measured order, where the mark was 75% and chance gives 50%. Those cases rest on seven slabs, and no other ligand or sort of surface was tested. With two or more ligands on the atom, one search alone can miss a far lower form. "], "members": [{"member": "AlF₃", "note": "[Al's share of the crystal] + 3 HCl → AlCl₃ + 3 HF.", "r²SCAN+rVV10": 4.1, "HSE06-D3(BJ)": 3.6, "rev-vdW-DF2": 3.55, "RPBE": 2.43, "ωB97M-V": 3.91}, {"member": "CrF₃", "note": "[Cr's share of the crystal] + 3 HCl → CrCl₃ + 3 HF. Its own record lists a doubt.", "r²SCAN+rVV10": 3.43, "HSE06-D3(BJ)": 2.91, "rev-vdW-DF2": 2.44, "RPBE": 1.38, "ωB97M-V": 3.47}, {"member": "FeF₃", "note": "[Fe's share of the crystal] + 3 HCl → FeCl₃ + 3 HF.", "r²SCAN+rVV10": 1.98, "HSE06-D3(BJ)": 1.53, "rev-vdW-DF2": 1.18, "RPBE": 0.25, "ωB97M-V": 2.12}, {"member": "GaF₃", "note": "[Ga's share of the crystal] + 3 HCl → GaCl₃ + 3 HF.", "r²SCAN+rVV10": 1.78, "HSE06-D3(BJ)": 1.19, "rev-vdW-DF2": 1.1, "RPBE": 0.06, "ωB97M-V": 1.57}], "agreement": {"margin": 0.03, "all methods but RPBE": {"on_each_member's_sign": {"agree": 4, "disagree": 0}, "on_each_pair's_order": {"agree": 6, "disagree": 0}}, "all methods": {"on_each_member's_sign": {"agree": 4, "disagree": 0}, "on_each_pair's_order": {"agree": 6, "disagree": 0}}, "HSE06-D3(BJ) against r²SCAN+rVV10": {"on_each_member's_sign": {"agree": 4, "disagree": 0}, "on_each_pair's_order": {"agree": 6, "disagree": 0}, "mean_difference": -0.515, "mean_absolute_difference_as_percent_of_the_mean_size": 18.2, "mean_absolute_difference_in_changes_between_members_as_percent_of_their_mean_size": 5.2}, "rev-vdW-DF2 against r²SCAN+rVV10": {"on_each_member's_sign": {"agree": 4, "disagree": 0}, "on_each_pair's_order": {"agree": 6, "disagree": 0}, "mean_difference": -0.755, "mean_absolute_difference_as_percent_of_the_mean_size": 26.7, "mean_absolute_difference_in_changes_between_members_as_percent_of_their_mean_size": 17.1}, "ωB97M-V against r²SCAN+rVV10": {"on_each_member's_sign": {"agree": 4, "disagree": 0}, "on_each_pair's_order": {"agree": 6, "disagree": 0}, "mean_difference": -0.055, "mean_absolute_difference_as_percent_of_the_mean_size": 5.1, "mean_absolute_difference_in_changes_between_members_as_percent_of_their_mean_size": 15.2}, "RPBE against r²SCAN+rVV10": {"on_each_member's_sign": {"agree": 4, "disagree": 0}, "on_each_pair's_order": {"agree": 6, "disagree": 0}, "mean_difference": -1.79, "mean_absolute_difference_as_percent_of_the_mean_size": 63.5, "mean_absolute_difference_in_changes_between_members_as_percent_of_their_mean_size": 13.7}}}, {"quantity": "the energy to take up the last ligand from another reagent, in eV", "methods_and_checks": ["A model of a step in thermal atomic layer etching. Materials and reagents are varied systematically, so this pair needn't be a known or workable etch. Each value is the energy of its equation's right side less the left, so a large positive one is a very unfavourable step. What isn't in square brackets is a gas. Each gas is the one written molecule, though some would condense or form dimers, as those of Al and Ga do strongly. Plane-wave PAW DFT, with no zero-point terms. Learned potentials proposed the structures, r²SCAN+rVV10 converged them, and any other method is a single point on those. RPBE has no dispersion term, so can put a state that dispersion binds, as it does a large adsorbed molecule, far too high. This sort missed our check against the temperatures at which chlorosilanes and TiCl₄ begin to etch fluoride powders, which tests only an order. Over 17 cases, the energy of an atom's whole removal from one flat face in r²SCAN+rVV10 put 28 of 38 like pairs (74%) in the measured order, where the mark was 75% and chance gives 50%. Those cases rest on seven slabs, and no other ligand or sort of surface was tested. With two or more ligands on the atom, one search alone can miss a far lower form. "], "members": [{"member": "AlF₃", "note": "[Al with 2 Cl] + SiCl₄ → [Al with 3 Cl] + SiFCl₃. With 3 Cl, 1 Cl lies under the surface, and no way there was calculated. So that state's energy isn't that of binding on top. By a learned potential, the surface with 3 Cl on its Al atom and 3 F fewer is metastable by about 1.4 eV.", "r²SCAN+rVV10": 1.04, "HSE06-D3(BJ)": 0.95, "rev-vdW-DF2": 0.98, "ωB97M-V": 0.96}, {"member": "CrF₃", "note": "[Cr with 2 Cl] + SiCl₄ → [Cr with 3 Cl] + SiFCl₃. By a learned potential, the surface with 3 Cl on its Cr atom and 3 F fewer is metastable by about 0.8 eV. HSE06-D3(BJ) and rev-vdW-DF2 are less sure here. Its own record lists a doubt.", "r²SCAN+rVV10": 0.0, "HSE06-D3(BJ)": 0.82, "rev-vdW-DF2": 0.05, "RPBE": 0.56}, {"member": "FeF₃", "note": "[Fe with 2 Cl] + SiCl₄ → [Fe with 3 Cl] + SiFCl₃. With 3 Cl, 1 Cl lies under the surface, and no way there was calculated. So that state's energy isn't that of binding on top. By a learned potential, the surface with 2 Cl on its Fe atom and 2 F fewer is metastable by about 0.7 eV. HSE06-D3(BJ) is less sure here.", "r²SCAN+rVV10": -0.15, "HSE06-D3(BJ)": -0.1, "rev-vdW-DF2": -0.25, "RPBE": 0.01, "ωB97M-V": -0.08}, {"member": "GaF₃", "note": "[Ga with 2 Cl] + SiCl₄ → [Ga with 3 Cl] + SiFCl₃. With 3 Cl, the Ga atom has moved 3.3 Å from its site, and is already partly removed. By a learned potential, the surface with 3 Cl on its Ga atom and 3 F fewer is metastable by about 1.3 eV.", "r²SCAN+rVV10": 0.2, "HSE06-D3(BJ)": 0.05, "rev-vdW-DF2": -0.05, "RPBE": -0.61, "ωB97M-V": 0.15}]}, {"quantity": "the energy of the whole removal from this site by that reagent, in eV", "methods_and_checks": ["A model of a step in thermal atomic layer etching. Materials and reagents are varied systematically, so this pair needn't be a known or workable etch. Each value is the energy of its equation's right side less the left, so a large positive one is a very unfavourable step. What isn't in square brackets is a gas. Each gas is the one written molecule, though some would condense or form dimers, as those of Al and Ga do strongly. Plane-wave PAW DFT, with no zero-point terms. Learned potentials proposed the structures, r²SCAN+rVV10 converged them, and any other method is a single point on those. RPBE has no dispersion term, so can put a state that dispersion binds, as it does a large adsorbed molecule, far too high. This sort missed our check against the temperatures at which chlorosilanes and TiCl₄ begin to etch fluoride powders, which tests only an order. Over 17 cases, the energy of an atom's whole removal from one flat face in r²SCAN+rVV10 put 28 of 38 like pairs (74%) in the measured order, where the mark was 75% and chance gives 50%. Those cases rest on seven slabs, and no other ligand or sort of surface was tested. With two or more ligands on the atom, one search alone can miss a far lower form. "], "members": [{"member": "AlF₃", "note": "[surface] + 3 SiCl₄ → [vacancy] + AlCl₃ + 3 SiFCl₃. In r²SCAN+rVV10 the vacancy can heal by 0.7 eV.", "r²SCAN+rVV10": 4.74, "HSE06-D3(BJ)": 4.39, "rev-vdW-DF2": 4.04, "RPBE": 2.47, "ωB97M-V": 4.55}, {"member": "CrF₃", "note": "[surface] + 3 SiCl₄ → [vacancy] + CrCl₃ + 3 SiFCl₃. In r²SCAN+rVV10 the vacancy can heal by 1.5 eV. HSE06-D3(BJ) and rev-vdW-DF2 are less sure here. Its own record lists a doubt. ", "r²SCAN+rVV10": 4.29, "HSE06-D3(BJ)": 4.11, "rev-vdW-DF2": 3.1, "RPBE": 1.51}, {"member": "FeF₃", "note": "[surface] + 3 SiCl₄ → [vacancy] + FeCl₃ + 3 SiFCl₃. In r²SCAN+rVV10 the vacancy can heal by 0.5 eV. HSE06-D3(BJ) is less sure here.", "r²SCAN+rVV10": 2.28, "HSE06-D3(BJ)": 2.0, "rev-vdW-DF2": 1.39, "RPBE": 0.16, "ωB97M-V": 2.5}, {"member": "GaF₃", "note": "[surface] + 3 SiCl₄ → [vacancy] + GaCl₃ + 3 SiFCl₃. In r²SCAN+rVV10 the vacancy can heal by 1.1 eV.", "r²SCAN+rVV10": 1.98, "HSE06-D3(BJ)": 1.58, "rev-vdW-DF2": 1.18, "RPBE": -0.19, "ωB97M-V": 1.8}], "agreement": {"margin": 0.03, "all methods but RPBE": {"on_each_member's_sign": {"agree": 4, "disagree": 0}, "on_each_pair's_order": {"agree": 6, "disagree": 0}}, "all methods": {"on_each_member's_sign": {"agree": 3, "disagree": 1}, "on_each_pair's_order": {"agree": 6, "disagree": 0}}, "HSE06-D3(BJ) against r²SCAN+rVV10": {"on_each_member's_sign": {"agree": 4, "disagree": 0}, "on_each_pair's_order": {"agree": 6, "disagree": 0}, "mean_difference": -0.302, "mean_absolute_difference_as_percent_of_the_mean_size": 9.1, "mean_absolute_difference_in_changes_between_members_as_percent_of_their_mean_size": 7.1}, "rev-vdW-DF2 against r²SCAN+rVV10": {"on_each_member's_sign": {"agree": 4, "disagree": 0}, "on_each_pair's_order": {"agree": 6, "disagree": 0}, "mean_difference": -0.895, "mean_absolute_difference_as_percent_of_the_mean_size": 26.9, "mean_absolute_difference_in_changes_between_members_as_percent_of_their_mean_size": 15.2}, "ωB97M-V against r²SCAN+rVV10": {"on_each_member's_sign": {"agree": 3, "disagree": 0}, "on_each_pair's_order": {"agree": 3, "disagree": 0}, "mean_difference": -0.05, "mean_absolute_difference_as_percent_of_the_mean_size": 6.6, "mean_absolute_difference_in_changes_between_members_as_percent_of_their_mean_size": 14.9}, "RPBE against r²SCAN+rVV10": {"on_each_member's_sign": {"agree": 3, "disagree": 1}, "on_each_pair's_order": {"agree": 6, "disagree": 0}, "mean_difference": -2.33, "mean_absolute_difference_as_percent_of_the_mean_size": 70.3, "mean_absolute_difference_in_changes_between_members_as_percent_of_their_mean_size": 20.2}}}]}